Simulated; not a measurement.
{"formula": "TiZn15", "space_group": "P-6m2", "property": "orbital make-up of the electronic states", "method": {"name": "r²SCAN, with Löwdin's projections of the states", "program": "our DFT code", "known_error": "In our tests on 61 crystals, our DFT code and VASP agreed within 0.05 eV on a centre and 1 point on a share nine times in ten, but another choice of orbitals often changes a share by 10 to 60% of itself, and typically moves a centre by 0.1 eV, or by 0.3 for an early metal's d and 0.7 for a metal's p."}, "notes": ["Our DFT code projects the states on free atoms' orbitals, made orthogonal by Löwdin's method, and our own script averages over energy, so counts and shares are approximate.", "A shell's centre is the mean energy of the middle 80% of its filled states, over all its element's atoms, and its marks are the means around their 10% and 90% points. Its count includes its share of the bonds, so a formally empty shell has one too.", "In our tests against measurement (in arXiv:1505.05245 and arXiv:2007.11150), r²SCAN put the d states of Zn and Cd 1.6 to 3.2 eV too high.", "Energies are from the Fermi level, and states are counted down to −17 eV. A shell may have gaps between its marks, so its centre is a mean and needn't be a level. Weight in a distant band can pull a mark far out, and the centre too.", "Densities of states are of both spins, and are converged to about 5%, except beside narrow peaks and in dips. Those at the Fermi level are averaged over about 0.1 eV, so beside a steep edge they take in its tail."], "caution": "Some of these results are doubtful; see the notes after them.", "structure": {"cell": {"a": 5.565, "c": 8.575}, "sites": [["Ti", "1a", 0, 0, 0], ["Zn", "1b", 0, 0, 0.5], ["Zn", "2h", "1/3", "2/3", 0.2435], ["Zn", "3j", 0.5049, 0.4951, 0], ["Zn", "3k", 0.4979, 0.5021, 0.5], ["Zn", "6n", 0.8344, 0.1656, 0.2531]], "relaxed_in": "r²SCAN", "starting_structure": "a calculated one from the Alexandria database"}, "values": {"filled_shells": {"Ti 3d": {"electrons_per_atom": 3.6, "centre_eV": -1.5, "lower_mark_eV": -5.3, "upper_mark_eV": -0.3}, "Zn 3d": {"electrons_per_atom": 10.0, "centre_eV": -8.02, "lower_mark_eV": -8.7, "upper_mark_eV": -7.4}}, "states_at_the_fermi_level_per_eV_per_atom": 0.31, "mean_states_per_eV_per_atom_in_ranges_from_the_fermi_level": {"−1.5 to 0 eV": 0.29, "−0.3 to 0 eV": 0.26, "0 to 0.3 eV": 0.41, "0 to 1.5 eV": 0.36}, "shares_at_the_fermi_level_percent": {"Ti 3d": 33, "Zn 3d": 3, "the rest": 65}, "states_at_the_fermi_level_per_eV_per_atom_of_its_element": {"Ti 3d": 1.59, "Zn 3d": 0.009}}, "ground_state": {"method": "r²SCAN", "program": "our DFT code", "energy_above_hull_meV_per_atom": 44, "magnetic_order": "none"}, "notes_on_the_results": {"notes": ["Within 1.5 eV of the Fermi level the density of states, per eV and atom and averaged over about 0.1 eV, is highest (0.47) at +1.00 eV. It stays above half of that from −2.88 to +1.33 eV, which reaches beyond those 1.5 eV. Within 1.5 eV of the Fermi level it is lowest (0.18) at +1.45 eV.", "The rest of the states lies in shells that aren't named, such as most elements' outer s, or in no orbital, as between the atoms. At the Fermi level it is so large that the named shells are a poor description. Most metals' empty p shells aren't projected on, so their neighbours' counts and shares take in part of that weight."]}, "run_times": {"this_property": ["Our DFT code, r²SCAN single point with density of states (16 atoms, 256 k-points, 1,568-point k-mesh for the density of states): 30 s on 16 vCPUs (AMD EPYC)."]}}